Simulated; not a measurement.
{"formula": "Rb2AgAuCl6", "space_group": "I4/mmm", "property": "orbital make-up of the electronic states", "method": {"name": "r²SCAN+rVV10, with Löwdin's projections of the states", "program": "our DFT code", "known_error": "In our tests on 61 crystals, our DFT code and VASP agreed within 0.05 eV on a centre and 1 point on a share nine times in ten, but another choice of orbitals often changes a share by 10 to 60% of itself, and typically moves a centre by 0.1 eV, or by 0.3 for an early metal's d and 0.7 for a metal's p."}, "notes": ["Our DFT code projects the states on free atoms' orbitals, made orthogonal by Löwdin's method, and our own script averages over energy, so counts and shares are approximate.", "A shell's centre is the mean energy of the middle 80% of its filled states, over all its element's atoms, and its marks are the means around their 10% and 90% points. Its count includes its share of the bonds, so a formally empty shell has one too.", "Energies are from the valence-band top, and states are counted down to −12 eV, or −17 for Rb 4p and Cl 3p. A shell may have gaps between its marks, so its centre is a mean and needn't be a level. Weight in a distant band can pull a mark far out, and the centre too.", "The shares of the highest filled and the lowest empty state are means over any states that are degenerate with them. Those within 0.3 eV can differ, since a flatter band nearby can outweigh that state.", "The rest of the states lies in shells that aren't named, such as most elements' outer s, or in no orbital, as between the atoms. Most metals' empty p shells aren't projected on, so their neighbours' counts and shares take in part of that weight.", "These states are calculated without spin–orbit coupling, which would split Au 5d and Rb 4p.", "The remaining notes are on the crystal's structure and ground state.", "r²SCAN+rVV10 puts Cu's and Ag's filled d levels too high, so such a compound's gap is typically 1 to 2 eV too narrow, and can close."], "values": {"filled_shells": {"Rb 4p": {"electrons_per_atom": 6.0, "centre_eV": -10.12, "lower_mark_eV": -10.2, "upper_mark_eV": -10.1}, "Ag 4d": {"electrons_per_atom": 9.7, "centre_eV": -3.27, "lower_mark_eV": -4.9, "upper_mark_eV": -1.5}, "Au 5d": {"electrons_per_atom": 9.1, "centre_eV": -4.28, "lower_mark_eV": -6.4, "upper_mark_eV": -1.8}, "Cl 3p": {"electrons_per_atom": 5.5, "centre_eV": -2.87, "lower_mark_eV": -5.4, "upper_mark_eV": -1.6}}, "shares_within_0.3_eV_of_the_valence_band_top_percent": {"Cl 3p": 51, "Ag 4d": 27, "Au 5d": 9, "the rest": 12}, "shares_within_0.3_eV_of_the_conduction_band_bottom_percent": {"Cl 3p": 59, "Au 5d": 30, "Ag 4d": 6, "the rest": 5}, "shares_of_the_highest_filled_state_percent": {"Cl 3p": 53, "Ag 4d": 28, "Au 5d": 8, "the rest": 11}, "shares_of_the_lowest_empty_state_percent": {"Cl 3p": 59, "Au 5d": 35, "the rest": 6}}, "structure": {"cell": {"a": 7.106, "c": 10.839}, "sites": [["Rb", "4d", 0, 0.5, 0.25], ["Ag", "2a", 0, 0, 0], ["Au", "2b", 0, 0, 0.5], ["Cl", "4e", 0, 0, 0.2226], ["Cl", "8h", 0.2669, 0.2669, 0]], "relaxed_in": "r²SCAN+rVV10", "starting_structure": "a calculated one from the Open Quantum Materials Database"}, "ground_state": {"method": "r²SCAN+rVV10", "program": "our DFT code", "energy_above_hull_meV_per_atom": 0, "magnetic_order": "none"}, "notes_on_the_results": {"notes": ["The highest energy at which Rb 4p holds most of the states is −10.08 eV, and the next band begins 3.20 eV above that."]}, "run_times": {"this_property": ["Our DFT code, r²SCAN+rVV10 single point with density of states (10 atoms, 6×6×6 k-mesh, 10×10×10 k-mesh for the density of states): 16 s on 16 vCPUs (AMD EPYC)."]}}